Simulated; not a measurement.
{"what": "The passage of one Sc atom through monolayer GaS with no defect.", "series": ["Metals through monolayer GaS with no defect (the metal changes)", "Sc through openings in monolayer GaS (the opening changes)", "Sc through sheets with no defect (the sheet changes)"], "method": "Plane-wave PAW DFT in our DFT code, with a smooth cutoff about 360 eV, Gaussian smearing of 0.01 eV, a dipole correction and a search for lower electronic states at each minimum and top. Structures, and every value that names no other method, are from r²SCAN+rVV10 on Γ alone, at its own lattice constant. The values of HSE06+rVV10, rev-vdW-DF2, RPBE are single points at those structures, and not their own minima or saddles. HSE06's rVV10 has our DFT code's own fitted damping. RPBE has no dispersion. Each value under energies includes the change that r²SCAN+rVV10 gave on a Γ-centred 3×3 k-mesh. The periodic cell is neutral, with one guest, and the sheet free-standing, with no substrate, metal film or field. Energies are static, with no zero-point or thermal terms, and with collinear spin and no spin–orbit coupling.", "search": "The learned potential PET-MAD-S 1.6 proposed the structures: it dropped the atom on up to ten spots of each face (or of one, where they're alike) and put it at 16 random places in the sheet, all within 2.7 Å of the cell's middle, and relaxed 9 ways through, of which 2 had their minima relaxed in DFT. The minima and tops given here were then relaxed in r²SCAN+rVV10, with every atom free and the cell fixed, the tops by a climbing elastic band. The atom was also dropped on any of the usual sites that those lacked in r²SCAN+rVV10 itself. The path is the lowest over all those hops, which may be joined through copies by symmetry. Hops that looked far lower than the highest weren't climbed. No path was tried on which the atom stays behind in place of one of the sheet's, so a lower route may exist.", "lab_check": "The barriers are unchecked, as we found no measured one for a metal's passage through a known opening. Against related measurements, mostly on supported sheets or bulk crystals, r²SCAN+rVV10 missed two of our marks. Taking a top under the free atom's energy plus 0.3 eV as passable, it gave 4 of 5 reported outcomes (3 of them inferred with DFT's help), but not the only one that was blocked, Au at bilayer silica. For K on graphene it gave a binding 46% (0.46 eV) stronger, and a height just over 7% lower, than those on graphite, against marks of 25% and 7%. It met our marks on 6 bond lengths in graphene's holes (1.2% off on average; 4 are EXAFS fits of N-doped carbon powders) and on adatoms' sites and magnetism (5 of 6 right, but not Co's site).", "known_errors": "The search can miss a lower path or minimum. A second one, with other random starts and twice the effort, moved 5 of 58 random cases' barriers by over 0.1 eV: one down by 0.4 eV (53%), and four up by 8 to 14%. Another learned potential led DFT to a barrier over 0.1 eV lower in 2 of 27 (by 4 to 5%), and to such a deeper minimum in 1 of 28 (by 7% of its binding). Cells about twice as large moved 10 barriers by 0.05 eV on average (1.5% of their mean, but 45% of the smallest), and their binding energies by up to 7%, though the cases that depend most on the k-mesh weren't among them. In 4 cases VASP, on the same structures, differed by up to 0.02 eV in the barrier (at most 8%) and up to 0.13 eV in the binding energy (29% of that one).", "definitions": "A minimum counts if the guest has pulled none of the sheet's atoms from its place, or else only where no other was found. A landing is the lowest such one that an atom dropped from that side relaxed into, which can lie within the sheet, or at which the proposed paths stopped at over 2.8 Å from the middle on that side, if the way from there has the same top. A barrier is the path's top over that landing, so it leaves out the energy to get away again afterwards. The binding energy is the free atom's and the empty sheet's, less that of the deepest minimum that counts, which needn't lie on the path. A height is over the sheet's middle plane, as that lies about the atom. The solid metal is hcp Sc. An atom is out of its place if it has lost over half of its bonds or, except at a landing, if the guest has taken its site. Such exchanges weren't searched for, and can lie much deeper.", "empty_sheet": {"cell": "Ga32S32", "unstrained_lattice_constant_A": 3.577, "faces_are_alike": true, "widest_straight_channel_radius_to_the_nuclei_A": 2.06, "cell_moment_muB": {"r²SCAN+rVV10": 0.0, "HSE06+rVV10": 0.0, "rev-vdW-DF2": 0.0, "RPBE": 0.0}, "highest_filled_and_lowest_empty_level_from_the_upper_vacuum_eV": {"r²SCAN+rVV10": [-6.58, -3.68], "HSE06+rVV10": [-6.94, -3.62]}}, "free_atom_moment_muB": {"r²SCAN+rVV10": 1.0, "HSE06+rVV10": 1.0, "rev-vdW-DF2": 1.0, "RPBE": 1.0}, "outcome": "A trap lies on the path, out of which the atom has to climb about 1.8 eV in r²SCAN+rVV10, more than the barrier from above. The highest hop stays outside the sheet, on one face, so the crossing itself is easier than the barrier. A negative barrier means that those single points put the top's structure under the landing's, so that they show no barrier at that structure.", "energies": {"barrier_from_above_eV": {"r²SCAN+rVV10": 0.14, "HSE06+rVV10": -0.01, "rev-vdW-DF2": 0.34, "RPBE": 0.25}, "binding_energy_eV": {"r²SCAN+rVV10": 2.57, "HSE06+rVV10": 2.27, "rev-vdW-DF2": 2.68, "RPBE": 2.14}, "top_over_the_free_atom_eV": {"r²SCAN+rVV10": -1.1, "HSE06+rVV10": -0.83, "rev-vdW-DF2": -1.04, "RPBE": -0.55}, "top_over_the_deepest_minimum_eV": {"r²SCAN+rVV10": 1.46, "HSE06+rVV10": 1.45, "rev-vdW-DF2": 1.64, "RPBE": 1.59}, "deepest_minimum_over_the_solid_metal_eV": {"r²SCAN+rVV10": 1.63}, "top_over_the_solid_metal_eV": {"r²SCAN+rVV10": 3.09}}, "agreement": {"barrier_from_above": "The 4 functionals span 0.35 eV (250% of r²SCAN+rVV10's value), and differ in sign.", "binding_energy": "The 4 functionals span 0.54 eV (21% of r²SCAN+rVV10's value), and agree on the sign.", "top_over_the_free_atom": "The 4 functionals span 0.55 eV (50% of r²SCAN+rVV10's value), and agree on the sign."}, "landing_from_above": {"height_A": 4.14, "nearest_neighbours_A": {"S": [2.62, 2.63, 2.63], "Ga": [2.99]}, "guest_hirshfeld_moment_muB": 1.65, "guest_bader_charge_e": 0.97, "largest_move_of_a_sheet_atom_A": 0.18, "cell_moment_muB": {"r²SCAN+rVV10": 3.0, "HSE06+rVV10": 3.0, "rev-vdW-DF2": 3.0, "RPBE": 3.0}, "highest_filled_and_lowest_empty_level_from_the_upper_vacuum_eV": {"r²SCAN+rVV10": [-3.66, -3.43], "HSE06+rVV10": [-3.58, -3.31]}}, "deepest_minimum": {"height_A": -3.3, "nearest_neighbours_A": {"S": [2.44, 2.46, 2.48], "Ga": [2.54]}, "guest_hirshfeld_moment_muB": 0.23, "guest_bader_charge_e": 1.6, "sheet_bonds_opened": ["Ga–S from 2.33 to 3.39 Å", "Ga–S from 2.33 to 3.64 Å"], "largest_move_of_a_sheet_atom_A": 0.98, "cell_moment_muB": {"r²SCAN+rVV10": 1.0, "HSE06+rVV10": 1.0, "rev-vdW-DF2": 1.0, "RPBE": 1.0}, "highest_filled_and_lowest_empty_level_from_the_upper_vacuum_eV": {"r²SCAN+rVV10": [-4.63, -3.91], "HSE06+rVV10": [-4.79, -3.8]}}, "top_of_the_path": {"height_A": 4.03, "nearest_neighbours_A": {"S": [2.52, 2.56], "Ga": [2.97]}, "guest_hirshfeld_moment_muB": 1.54, "guest_bader_charge_e": 1.01, "largest_move_of_a_sheet_atom_A": 0.61, "cell_moment_muB": {"r²SCAN+rVV10": 3.0, "HSE06+rVV10": 3.0, "rev-vdW-DF2": 3.0, "RPBE": 3.0}, "highest_filled_and_lowest_empty_level_from_the_upper_vacuum_eV": {"r²SCAN+rVV10": [-3.96, -3.44], "HSE06+rVV10": [-4.1, -3.42]}, "energy_of_bending_the_sheet_alone_eV": 1.09}, "lower_minimum_with_an_atom_of_the_sheet_out_of_its_place": {"under_the_deepest_that_counts_eV": 0.81, "height_A": -2.75, "from_the_axis_A": 2.54, "nearest_neighbours_A": {"S": [2.36, 2.5, 2.5], "Ga": [2.73, 2.91]}, "sheet_bonds_opened": ["Ga–S from 2.33 to 4.12 Å", "Ga–Ga from 2.44 to 4.13 Å", "Ga–S from 2.33 to 3.85 Å", "Ga–S from 2.33 to 3.98 Å", "Ga–S from 2.33 to 4.57 Å"], "sheet_bonds_made": ["Ga–Ga from 3.58 to 2.56 Å", "Ga–Ga from 4.33 to 2.42 Å", "Ga–Ga from 3.58 to 2.52 Å"]}, "path": {"about": "From above to below, in r²SCAN+rVV10, without the finer mesh. Energies count from the landing from above, and the images' include the smearing's entropy.", "steps": [{"minimum_eV": 0.0, "height_A": 4.14, "nearest_neighbours_A": {"S": [2.62, 2.63, 2.63], "Ga": [2.99]}}, {"hop": "climbed", "top_eV": 0.16, "images_height_A": [4.14, 3.83, 4.03, 4.03, 3.97], "images_eV": [0.0, 0.1, 0.16, 0.11, 0.07], "images_cell_moment_muB": [3.0, 3.0, 3.0, 3.0, 3.0]}, {"minimum_eV": 0.07, "height_A": 3.97, "nearest_neighbours_A": {"S": [2.52, 2.63, 2.8]}}, {"hop": "climbed", "top_eV": 0.15, "images_height_A": [3.97, 3.57, 3.17, 3.12, 3.21], "images_eV": [0.07, 0.15, -0.84, -1.01, -1.37], "images_cell_moment_muB": [3.0, 3.0, 1.0, 1.0, 1.0]}, {"minimum_eV": -1.37, "height_A": 3.21, "nearest_neighbours_A": {"S": [2.31, 2.65, 2.65], "Ga": [2.72, 2.72]}}, {"hop": "climbed", "top_eV": -0.37, "images_height_A": [3.21, 3.01, 2.84, 2.22, 1.82, 1.69, 1.89, 1.71], "images_eV": [-1.37, -0.97, -0.51, -0.37, -0.93, -1.5, -1.16, -1.6], "images_cell_moment_muB": [1.0, 1.0, 1.0, 1.0, 1.0, 1.0, 1.0, 1.0], "its_dips_relaxed": [{"minimum_eV": -1.6, "height_A": 1.71, "nearest_neighbours_A": {"S": [2.42, 2.45, 2.45], "Ga": [2.73, 2.73]}}]}, {"minimum_eV": -1.6, "height_A": 1.71, "nearest_neighbours_A": {"S": [2.42, 2.45, 2.45], "Ga": [2.73, 2.74]}}, {"hop": "climbed", "top_eV": 0.05, "images_height_A": [1.71, 1.68, 1.91, 1.33, 0.52, 0.31, -0.46, -0.48, -0.52], "images_eV": [-1.6, -1.4, -1.48, -0.53, -0.16, -0.22, -0.06, 0.05, -0.03], "images_cell_moment_muB": [1.0, 1.0, 1.0, 1.0, 1.0, 1.0, 1.0, 1.0, 1.0], "its_dips_relaxed": [{"minimum_eV": -1.6, "height_A": 1.71, "nearest_neighbours_A": {"S": [2.42, 2.45, 2.45], "Ga": [2.73, 2.73]}}, {"minimum_eV": -0.4, "height_A": 0.6, "nearest_neighbours_A": {"S": [2.48, 2.51, 2.76], "Ga": [2.53, 2.69, 2.81, 2.93, 3.01]}}]}, {"minimum_eV": -0.03, "height_A": -0.52, "nearest_neighbours_A": {"S": [2.49, 2.68, 2.75, 2.92], "Ga": [2.66, 2.69, 2.73, 2.78, 2.85]}}, {"hop": "climbed", "top_eV": -0.02, "images_height_A": [-0.52, -0.49, -0.49, -0.56, -0.52, -0.51, -0.54, -0.62], "images_eV": [-0.03, -0.02, -0.08, -0.1, -0.1, -0.26, -0.34, -0.37], "images_cell_moment_muB": [1.0, 1.0, 1.0, 1.0, 1.0, 1.0, 1.0, 1.0]}, {"minimum_eV": -0.37, "height_A": -0.62, "nearest_neighbours_A": {"S": [2.43, 2.71, 2.95], "Ga": [2.71, 2.8, 2.89, 2.9]}}, {"hop": "climbed", "top_eV": -0.32, "images_height_A": [-0.62, -0.94, -1.36, -1.64, -1.75, -1.81, -1.69, -1.71], "images_eV": [-0.37, -0.32, -0.55, -0.82, -0.99, -1.28, -1.53, -1.6], "images_cell_moment_muB": [1.0, 1.0, 1.0, 1.0, 1.0, 1.0, 1.0, 1.0]}, {"minimum_eV": -1.6, "height_A": -1.71, "nearest_neighbours_A": {"S": [2.42, 2.45, 2.45], "Ga": [2.73, 2.73]}}, {"hop": "a copy of another by symmetry", "top_eV": -1.07, "images_height_A": [-1.71, -1.68, -1.7, -2.36, -2.91, -3.4, -3.34, -3.49, -3.5], "images_eV": [-1.6, -1.41, -1.44, -1.09, -1.14, -1.29, -1.35, -1.07, -1.07], "images_cell_moment_muB": [1.0, 1.0, 1.0, 1.0, 1.0, 1.0, 1.0, 1.0, 1.0], "its_dips_relaxed": [{"minimum_eV": -1.37, "height_A": -3.3, "nearest_neighbours_A": {"S": [2.44, 2.46, 2.48], "Ga": [2.54]}}]}, {"minimum_eV": -1.07, "height_A": -3.5, "nearest_neighbours_A": {"S": [2.44, 2.54, 2.54], "Ga": [2.52]}}, {"hop": "climbed", "top_eV": 0.14, "images_height_A": [-3.5, -3.38, -3.22, -3.17, -3.52, -3.97], "images_eV": [-1.07, -1.35, -1.36, -0.86, 0.14, 0.07], "images_cell_moment_muB": [1.0, 1.0, 1.0, 1.0, 3.0, 3.0], "its_dips_relaxed": [{"minimum_eV": -1.37, "height_A": -3.21, "nearest_neighbours_A": {"S": [2.31, 2.65, 2.65], "Ga": [2.72, 2.72]}}]}, {"minimum_eV": 0.07, "height_A": -3.97, "nearest_neighbours_A": {"S": [2.52, 2.63, 2.8]}}, {"hop": "a copy of another by symmetry", "top_eV": 0.16, "images_height_A": [-3.97, -4.03, -4.03, -3.83, -4.14], "images_eV": [0.07, 0.11, 0.16, 0.1, 0.0], "images_cell_moment_muB": [3.0, 3.0, 3.0, 3.0, 3.0]}, {"minimum_eV": 0.0, "height_A": -4.14, "nearest_neighbours_A": {"S": [2.62, 2.63, 2.63], "Ga": [2.99]}}], "higher_paths_tops_eV": [0.25, 0.25]}, "structures": {"about": "Cartesian positions in Å, from r²SCAN+rVV10, of the guest and of 24 of the sheet's atoms about its way.", "cell": [[14.308, 0.0, 0.0], [-7.154, 12.391, 0.0], [0.0, 0.0, 19.0]], "empty": ["Ga 0.00 2.07 1.22", "Ga 0.00 2.07 -1.22", "S 1.79 1.03 2.29", "S 1.79 1.03 -2.29", "S 0.00 4.13 2.29", "S 0.00 4.13 -2.29", "Ga 1.79 -1.03 1.22", "Ga 1.79 -1.03 -1.22", "S 3.58 -2.07 2.29", "S 3.58 -2.07 -2.29", "Ga 3.58 2.07 1.22", "Ga 3.58 2.07 -1.22", "S -3.58 -2.07 2.29", "S -3.58 -2.07 -2.29", "Ga -3.58 2.07 1.22", "Ga -3.58 2.07 -1.22", "S -1.79 1.03 2.29", "S -1.79 1.03 -2.29", "Ga 0.00 -4.13 1.22", "Ga 0.00 -4.13 -1.22", "Ga -1.79 -1.03 1.22", "Ga -1.79 -1.03 -1.22", "S 0.00 -2.07 2.29", "S 0.00 -2.06 -2.29"], "landing_from_above": ["Sc 1.80 -1.02 4.03", "Ga -0.02 2.07 1.22", "Ga -0.02 2.07 -1.22", "S 1.79 0.95 2.30", "S 1.79 1.07 -2.32", "S 0.00 4.12 2.30", "S 0.00 4.14 -2.29", "Ga 1.79 -1.03 1.04", "Ga 1.79 -1.03 -1.37", "S 3.51 -2.02 2.30", "S 3.61 -2.08 -2.32", "Ga 3.59 2.07 1.22", "Ga 3.59 2.07 -1.22", "S -3.57 -2.06 2.30", "S -3.58 -2.07 -2.28", "Ga -3.57 2.06 1.23", "Ga -3.57 2.06 -1.21", "S -1.79 1.03 2.32", "S -1.79 1.04 -2.32", "Ga 0.00 -4.14 1.22", "Ga 0.00 -4.15 -1.22", "Ga -1.80 -1.03 1.22", "Ga -1.80 -1.02 -1.22", "S 0.08 -2.02 2.32", "S -0.03 -2.08 -2.32"], "deepest_minimum": ["Sc -1.76 -0.78 -3.02", "Ga -0.08 2.00 1.11", "Ga -0.05 2.10 -1.38", "S 1.76 1.03 2.16", "S 1.81 1.03 -2.31", "S -0.01 4.08 2.19", "S 0.07 4.23 -2.29", "Ga 1.72 -1.08 1.18", "Ga 1.77 -1.05 -1.28", "S 3.55 -2.06 2.24", "S 3.61 -2.05 -2.29", "Ga 3.60 2.06 1.18", "Ga 3.61 2.08 -1.25", "S -3.73 -2.18 2.64", "S -3.69 -2.18 -2.34", "Ga -3.47 2.03 1.15", "Ga -3.40 1.88 -1.34", "S -1.76 1.08 2.43", "S -1.68 1.65 -3.00", "Ga 0.01 -4.09 1.23", "Ga 0.01 -4.09 -1.23", "Ga -1.88 -1.15 1.67", "Ga -2.38 -0.61 -0.56", "S 0.07 -2.12 2.47", "S 0.22 -2.18 -2.58"], "top_of_the_path": ["Sc 1.15 -0.59 3.94", "Ga -0.02 2.08 1.20", "Ga -0.02 2.05 -1.25", "S 1.84 1.08 2.17", "S 1.74 1.03 -2.37", "S -0.01 4.12 2.29", "S -0.01 4.13 -2.28", "Ga 1.84 -0.99 1.08", "Ga 1.77 -1.03 -1.34", "S 3.53 -2.05 2.28", "S 3.58 -2.08 -2.31", "Ga 4.08 2.35 1.03", "Ga 3.56 2.06 -1.29", "S -3.59 -2.07 2.31", "S -3.60 -2.08 -2.28", "Ga -3.58 2.05 1.25", "Ga -3.60 2.05 -1.20", "S -1.76 1.02 2.33", "S -1.82 1.03 -2.31", "Ga 0.01 -4.21 1.20", "Ga -0.02 -4.16 -1.24", "Ga -1.87 -1.00 1.19", "Ga -1.82 -1.03 -1.25", "S -0.01 -2.05 2.19", "S -0.04 -2.09 -2.30"]}, "run_times": ["relaxation with r²SCAN+rVV10 in our DFT code (4 atoms): 8 s on 8 vCPUs (AMD EPYC).", "starting structures, relaxed by the learned potential PET-MAD-S 1.6 (64 atoms): 28 s on 4 vCPUs (AMD EPYC).", "r²SCAN+rVV10 relaxations in our DFT code, with searches for lower electronic states, 31 runs (64 to 65 atoms): 24 to 522 s each on 16 vCPUs (AMD EPYC, Intel Xeon).", "a search for resting places and paths, by the learned potential PET-MAD-S 1.6 (65 atoms): 2,109 s on 8 vCPUs (AMD EPYC).", "r²SCAN+rVV10 climbing elastic band in our DFT code, with a search for lower electronic states at its top, 17 runs (65 atoms): 543 to 3,913 s each on 16 vCPUs (AMD EPYC, Intel Xeon).", "single points in our DFT code, with searches for lower electronic states, by r²SCAN+rVV10, rev-vdW-DF2, RPBE, 5 runs (1 to 65 atoms): 71 to 1,036 s each on 16 vCPUs (AMD EPYC, Intel Xeon).", "HSE06+rVV10 single point in our DFT code, started from r²SCAN+rVV10's, with searches for lower electronic states, 4 runs (1 to 65 atoms): 14 to 36 s each on one H100.", "single points in our DFT code, with searches for lower electronic states, by r²SCAN+rVV10 (64 atoms): 37 s on 16 vCPUs (Intel Xeon).", "HSE06+rVV10 single point in our DFT code, started from r²SCAN+rVV10's, with searches for lower electronic states (64 atoms): 24 s on one H200.", "r²SCAN+rVV10 relaxation of the solid metal in our DFT code (2 atoms): 19 s on 8 vCPUs (AMD EPYC)."]}